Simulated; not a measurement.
{"formula": "K3NaPu2O6", "space_group": "C2/m", "property": "relaxed structure and formation energy", "method": {"name": "r²SCAN", "program": "dft", "known_error": "On compounds of Pa to Cm in our tests, with or without rVV10, it missed over 50 measured formation enthalpies by 0.07 to 0.08 eV per atom and 147 volumes by 2.2% on average."}, "notes": ["A learned potential took the relaxation's first steps, and DFT finished it. No distortion of lower symmetry was looked for, except any that an order of spins or orbitals brings, so the crystal may be unstable against one.", "The values with spin–orbit coupling rest on a further run, with no atom moved and the spins started along c. All the others leave it out. With Pa to Cm we haven't tested the coupling's effect on the formation energy against measurement, and it can differ much between functionals and between programs.", "The hull is built from a list of measured and predicted phases of these elements, in the same method. Most of those were relaxed by a learned potential and then loosely by DFT, which in a few left the potential's cell as it was.", "In our tests the cohesive energies of Th to Cm missed by up to 1 eV per atom.", "The density takes Pu's mass number as 244.", "A label such as K1 counts that element's sites, in the structure's order.", "The formation energy is relative to bcc K, bcc Na, distorted δ-Pu (not its usual form, antiferromagnetic in r²SCAN, unlike the real metal) and O₂ molecules.", "A partly filled 5f shell has several states in r²SCAN, and a calculation can end in one that is up to 0.1 eV per atom above the lowest, with another gap and another ranking of the magnetic orders.", "The moments on plutonium are the spins alone, without the orbital moment, which opposes the spin and is usually as large or larger. The real moments on plutonium, and their order, may be quite different, or they may vanish.", "Plutonium has no stable isotope, so this crystal is radioactive.", "r²SCAN can choose the wrong magnetic order, or give one to a crystal that really has none."], "caution": "Some of these results are doubtful; see the notes after them.", "values": {"formation_energy_eV_per_atom": -2.581, "energy_above_hull_meV_per_atom": 0, "cohesive_energy_eV_per_atom": 4.84, "band_gap_eV": 0.76, "gap_is_direct": false, "least_direct_gap_eV": 0.79, "density_g_per_cm3": 6.12, "volume_Å3_per_atom": 16.38, "magnetic_order": "ferromagnetic", "kind_of_order_is_decided_in_this_method": false, "net_moment_μB_per_formula_unit": 8.0, "formation_energy_with_spin_orbit_eV_per_atom": -2.6, "band_gap_with_spin_orbit_eV": 0.74, "dimensions_of_bonding": 3, "is_polar": false, "nearest_neighbours_Å": {"Pu–O": 2.25, "Na–O": 2.49, "K–O": 2.64}, "neighbours": {"K1": "6 O (2 at 2.64 and 4 at 2.86 Å) [KO₆ octahedron, angles 75 to 105°]", "K2": "6 O (2 at 2.69, 2 at 2.80 and 2 at 2.86 Å) [KO₆ octahedron, angles 73 to 108°]", "Na": "6 O (2 at 2.49 and 4 at 2.55 Å) [NaO₆ octahedron, angles 80 to 100°]", "Pu": "6 O (2 at 2.25, 2 at 2.26 and 2 at 2.27 Å) [PuO₆ octahedron, angles 78 to 96°]", "O1": "2 Pu at 2.26 Å (102° apart), 1 Na at 2.49 Å and 3 K (1 at 2.64 and 2 at 2.80 Å)", "O2": "2 Pu at 2.25 and 2.27 Å (102° apart), 1 Na at 2.55 Å and 3 K (1 at 2.69 and 2 at 2.86 Å)"}, "shortest_distances_of_other_pairs_Å": {"K–K": 3.28, "Na–Pu": 3.49, "Pu–Pu": 3.5, "K–Na": 3.63, "K–Pu": 3.68}, "lowest_mixture_of_other_formulas": [{"formula": "K2PuO3", "space_group": "C2/c", "share_of_atoms": 0.75, "formation_energy_eV_per_atom": -2.559, "structure_is_by_analogy": true}, {"formula": "Na2PuO3", "space_group": "C2/c", "share_of_atoms": 0.25, "formation_energy_eV_per_atom": -2.598, "structure_is_by_analogy": true}], "energy_above_that_mixture_meV_per_atom": -12}, "structure": {"cell": {"a": 6.036, "b": 10.577, "c": 6.476, "beta": 108.03}, "sites": [["K", "2a", 0, 0, 0], ["K", "4g", 0, 0.3451, 0], ["Na", "2d", 0, 0.5, 0.5], ["Pu", "4h", 0, 0.1666, 0.5], ["O", "4i", 0.1969, 0, 0.6886], ["O", "8j", 0.2495, 0.3153, 0.6928]], "relaxed_in": "r²SCAN", "before_relaxation": {"source": "a calculated one from the Alexandria database", "space_group": "C2/m", "cell": {"a": 6.079, "b": 10.529, "c": 6.546, "beta": 108.01}, "sites": [["K", "2a", 0, 0, 0], ["K", "4g", 0, 0.3433, 0], ["Na", "2d", 0, 0.5, 0.5], ["Pu", "4h", 0, 0.1671, 0.5], ["O", "4i", 0.1951, 0, 0.688], ["O", "8j", 0.249, 0.3148, 0.6906]]}}, "notes_on_the_results": {"notes": ["Through its 6 O, Na shares edges with 6 Pu. Through its 6 O, Pu shares edges with 3 Na and 3 Pu. That count leaves out K.", "Another structure of this formula, one built by analogy with a form of K₃NaTh₂O₆, in space group C2/c, is level with the crystal, and has nearly the same volume.", "The magnetic order is undecided, since the lowest states are too close to rank with confidence.", "The band gap is indirect, from the zone-boundary point k = (0, 1, 0) to Γ. Both edges of the gap belong to the majority spin. The least direct gap within one spin lies at the zone-boundary point k = (0, 1, 0). r²SCAN puts the filled 5f levels of plutonium too high and the empty ones too low, so the real gap may be much wider than r²SCAN's, as it was by 1.5 to 2 eV in our tests of three dioxides. Here k is in the reciprocal axes of the conventional cell."]}, "run_times": {"relaxation_and_ground_state": ["The learned potential PET-OMat, first guess at the structure, which DFT may not use (12 atoms): 14 s on 4 vCPUs (AMD EPYC).", "r²SCAN single point, 3 runs (12 atoms, spin-polarised): from 64 s (48 k-points) to 99 s (4×4×4 k-mesh, light settings) on 4 vCPUs (Intel Xeon), summing to 3.8 min.", "r²SCAN single point, 14 runs (spin-polarised): from 17 s (24 atoms, 32 k-points, light settings) to 2.3 min (48 atoms, 16 k-points, light settings) on 16 vCPUs, summing to 13 min.", "r²SCAN relaxation, 2 runs (spin-polarised): 36 s (12 atoms, 100 k-points, 7 steps) and 3.3 min (24 atoms, 30 k-points, 6 steps) on 16 vCPUs.", "r²SCAN single point with band energies, 3 runs (12 atoms, 192 k-points, spin-polarised): from 16 s (bands at 17 k-points) to 60 s (bands at 215 k-points) on 16 vCPUs, summing to 93 s.", "r²SCAN single point with band energies (12 atoms, 4×4×4 k-mesh, bands at 17 k-points, spin-polarised): 68 s on 4 vCPUs (Intel Xeon).", "r²SCAN+SOC single point with band energies (12 atoms, 4×4×4 k-mesh, bands at 17 k-points): 49 s on 16 vCPUs (AMD EPYC).", "Together these used 5.6 vCPU-hours."]}}